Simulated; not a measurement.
{"formula": "BiFe2GaO6", "space_group": "C2/c", "property": "magnetic ground state among collinear orders", "method": {"name": "r²SCAN+U (U = 2.5 eV on Fe)", "program": "dft", "known_error": "On oxides and halides with a U in our tests, it told rightly whether a magnet has a net moment or is an antiferromagnet in 158 of 184, missed measured ordered moments by 0.3 μB on average, and gave an order to 10 of 11 that really have none. Its competing phases and elements may have used any of our builds. Put on one zero, their energies agreed within 0.13 meV per atom in nine of ten, but about one magnetic run in fifty ended in another state."}, "notes": ["The moments are spins alone, and a site's is that within a sphere whose radius is about 0.4 of its atom's shortest bond.", "A label such as O1 counts that element's sites, in the structure's order.", "The values with spin–orbit coupling rest on a further run, with no atom moved and the spins started along c. All the others leave it out.", "In our tests on oxides, the gap in r²SCAN with a U missed measured ones by 0.5 eV on average, and was about as often too wide as too narrow.", "With spin–orbit coupling a gap in r²SCAN+U is usually too narrow, so it needn't be nearer the real one than the gap without."], "caution": "Some of these results are doubtful; see the notes after them.", "structure": {"cell": {"a": 9.074, "b": 10.951, "c": 6.173, "beta": 116.18}, "sites": [["Bi", "4e", 0, 0.1012, 0.25], ["Fe", "8f", 0.1311, 0.4211, 0.1665], ["Ga", "4e", 0, 0.804, 0.25], ["O", "8f", 0.1005, 0.2566, 0.0542], ["O", "8f", 0.1236, 0.4449, 0.4671], ["O", "8f", 0.1234, 0.0743, 0.6819]], "relaxed_in": "r²SCAN+U (U = 2.5 eV on Fe)", "starting_structure": "a calculated one from the Alexandria database"}, "values": {"magnetic_order": "antiferromagnetic", "kind_of_order_is_decided_in_this_method": true, "net_moment_μB_per_formula_unit": 0.0, "site_moments_μB": {"Fe": [3.82, -3.82], "O1": [0.12, -0.12], "O2": [0.08, -0.08], "O3": [0.07, -0.07]}, "with_spin_orbit": {"sizes_of_spin_moments_μB": {"Fe": 3.82}}, "without_it_on_the_same_k_points": {"sizes_of_spin_moments_μB": {"Fe": 3.82}}, "list_of_orders": [{"order": "the ground state's order (spins opposed in none of the Fe–Fe pairs at 2.91 Å, all at 2.96 Å, all at 3.57 Å and none at 5.18 Å)", "energy_meV_per_magnetic_atom": -127}, {"order": "spins opposed in none of the Fe–Fe pairs at 2.91 Å, all at 2.96 Å, all at 3.57 Å and all at 5.18 Å", "energy_meV_per_magnetic_atom": -125}, {"order": "spins opposed in all of the Fe–Fe pairs at 2.91 Å, none at 2.96 Å, all at 3.57 Å and all at 5.18 Å", "energy_meV_per_magnetic_atom": -117}, {"order": "spins opposed in all of the Fe–Fe pairs at 2.91 Å, none at 2.96 Å, all at 3.57 Å and none at 5.18 Å", "energy_meV_per_magnetic_atom": -115}, {"order": "parallel spins", "energy_meV_per_magnetic_atom": 0}]}, "ground_state": {"method": "r²SCAN+U", "program": "dft", "energy_above_hull_meV_per_atom": 119}, "notes_on_the_results": {"notes": ["By their coarse meshes of k-points, the list's energies can be several meV off.", "Spins are parallel out to 2.93 Å, and opposed in all of the Fe–Fe pairs at 2.98 Å and in all at 3.54 Å. The spins form (001) layers 0.9 to 1.8 Å apart, two up and two down.", "This is the lowest state found from 11 collinear starts. The list's distances and energies, per Fe, are from rougher runs with fewer k-points, on the structure relaxed from parallel spins. With the two compared states relaxed and with the full k-points, this state lies 139 meV per Fe below parallel spins. The list leaves out further states, from −60 up."]}}